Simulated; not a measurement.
{"formula": "Ti2RhZn", "space_group": "P4/mmm", "property": "orbital make-up of the electronic states", "method": {"name": "r²SCAN, with Löwdin's projections of the states", "program": "our DFT code", "known_error": "In our tests on 61 crystals, our DFT code and VASP agreed within 0.05 eV on a centre and 1 point on a share nine times in ten, but another choice of orbitals often changes a share by 10 to 60% of itself, and typically moves a centre by 0.1 eV, or by 0.3 for an early metal's d and 0.7 for a metal's p."}, "notes": ["Our DFT code projects the states on free atoms' orbitals, made orthogonal by Löwdin's method, and our own script averages over energy, so counts and shares are approximate.", "A shell's centre is the mean energy of the middle 80% of its filled states, over all its element's atoms, and its marks are the means around their 10% and 90% points. Its count includes its share of the bonds, so a formally empty shell has one too.", "In our tests against measurement (in arXiv:1505.05245 and arXiv:2007.11150), r²SCAN put the d states of Zn and Cd 1.6 to 3.2 eV too high.", "Energies are from the Fermi level, and states are counted down to −12 eV, or −17 for Ti 3d and Zn 3d. A shell may have gaps between its marks, so its centre is a mean and needn't be a level. Weight in a distant band can pull a mark far out, and the centre too.", "Densities of states are of both spins, and are converged to about 5%, except beside narrow peaks and in dips. Those at the Fermi level are averaged over about 0.1 eV, so beside a steep edge they take in its tail.", "The rest of the states lies in shells that aren't named, such as most elements' outer s, or in no orbital, as between the atoms. Most metals' empty p shells aren't projected on, so their neighbours' counts and shares take in part of that weight."], "values": {"filled_shells": {"Ti 3d": {"electrons_per_atom": 3.0, "centre_eV": -2.08, "lower_mark_eV": -4.7, "upper_mark_eV": -0.3}, "Rh 4d": {"electrons_per_atom": 8.3, "centre_eV": -3.51, "lower_mark_eV": -4.7, "upper_mark_eV": -1.9}, "Zn 3d": {"electrons_per_atom": 9.9, "centre_eV": -7.5, "lower_mark_eV": -7.7, "upper_mark_eV": -7.3}}, "states_at_the_fermi_level_per_eV_per_atom": 0.79, "mean_states_per_eV_per_atom_in_ranges_from_the_fermi_level": {"−1.5 to 0 eV": 0.68, "−0.3 to 0 eV": 0.73, "0 to 0.3 eV": 0.92, "0 to 1.5 eV": 1.42}, "shares_at_the_fermi_level_percent": {"Ti 3d": 66, "Rh 4d": 23, "the rest": 11}, "states_at_the_fermi_level_per_eV_per_atom_of_its_element": {"Ti 3d": 1.04, "Rh 4d": 0.74, "Zn 3d": 0.016}}, "structure": {"cell": {"a": 3.135, "c": 6.098}, "sites": [["Ti", "2g", 0, 0, 0.2454], ["Rh", "1c", 0.5, 0.5, 0], ["Zn", "1d", 0.5, 0.5, 0.5]], "relaxed_in": "r²SCAN", "starting_structure": "a calculated one from the Alexandria database"}, "ground_state": {"method": "r²SCAN", "program": "our DFT code", "energy_above_hull_meV_per_atom": 76, "magnetic_order": "none"}, "notes_on_the_results": {"notes": ["Within 1.5 eV of the Fermi level the density of states, per eV and atom and averaged over about 0.1 eV, is highest (1.92) at +1.10 eV. It stays above half of that from +0.18 to +1.38 eV. Within 1.5 eV of the Fermi level it is lowest (0.59) at −0.95 eV."]}, "run_times": {"this_property": ["Our DFT code, r²SCAN single point with density of states (4 atoms, 726 k-points, 4,851-point k-mesh for the density of states): 18 s on 4 vCPUs (AMD EPYC)."]}}